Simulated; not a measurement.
{"film": "amorphous ZnSnO₃", "guest": "Ni", "method": "Plane-wave PAW DFT in our DFT code, at Γ, in fixed periodic cells with one added atom of the guest. Many starts were proposed by a learned potential, and r²SCAN found every structure here, with a cutoff of 330 eV, coarse grids and a held total spin. Energies are single points at those structures, with a free spin and the program's search for lower electronic states, in r²SCAN, r²SCAN+rVV10 and PBEsol at 570 eV, and in HSE06 and DD-PBE0 at 510 eV. (The cutoffs are smooth, and the program's warnings quote their upper ends, 10% higher.) Another method may prefer another site, spin or path than r²SCAN's. DD-PBE0 is PBE0 with 1/ε∞ of exact exchange, here 0.24. A full shell with a wide gap was tested for a magnetic state only in r²SCAN. There is no spin–orbit coupling, and no thermal or zero-point term. A cell's highest filled and lowest empty Kohn–Sham levels are given where they lie at the guest, shifted for its images, which can put them outside the gap.", "cells": "The film is modelled by 6 periodic cells, with no surface, which were chosen from 8 for a low energy and a wide gap. First the learned potential PET-MAD-S 1.6 quenched them from the melt at a median rate of about 60 K/ps, with springs to keep hot anions from pairing. r²SCAN, in an earlier build of our DFT code, then aged each by keeping whichever of over 100 local disturbances lowered it, and r²SCAN+rVV10 relaxed it to zero stress. This record uses 2 of them.", "check_against_measurements": "We found no measured energy of solution or charge level to check these against. Ten ions' bonds in silica, two silicate glasses and As₂Se₃ were a mean of 3.7% from those in X-ray absorption, and mostly too long, which missed our mark of 3%. The measured ions have compensating charges nearby, which these lack, and six are in a glass of another composition.", "known_errors": "Cells scatter by a median 0.14 eV, and in 10 trials another seed's first search moved the stablest energy by a mean of 0.15 eV (each about 6% of a typical one), and at worst by 0.65 eV. In cells four times as large, 9 energies at charge +1 moved by a mean of 0.02 eV (about 1%), 16 at +2 by 0.10 eV (2%), and 10 at higher charges by 0.25 eV (5%), and at worst by 0.53 eV. About a tenth of charged sites have a potential that is centred away from the guest, and can be further off. VASP's r²SCAN, at the same structures, differed from 21 energies of solution by a mean of 0.04 eV (1.5%). A search twice as hard found a site over 0.1 eV lower for 16 of 81 charges, and ended that much higher for 3. Real films have rarer and deeper sites, and other defects, than a few small cells do, and their density may differ.", "film_alone": {"atoms_in_a_cell": {"O": 63, "Sn": 21, "Zn": 21}, "density_g_per_cm3": 6.42, "r²SCAN_permittivity_at_Γ_as_a_median_of_three_cells": {"static": 15.03, "optical": 4.12}, "gap_at_Γ_eV": {"r²SCAN": 1.27, "r²SCAN+rVV10": 1.23, "PBEsol": 0.72, "HSE06": 2.41, "DD-PBE0": 3.04}}, "definitions": "An energy of solution is that of moving one atom from its own crystal (ferromagnetic fcc Ni, relaxed in each semilocal method on a dense mesh), or from the vacuum, to the lowest site found in a cell. Any electrons go to or from the middle of that method's gap. A real contact sets another Fermi level, and each eV higher adds the charge × 1 eV, so a negative energy needn't mean that the metal dissolves. A charge is the whole cell's, and needn't be the guest's oxidation state. Its images are corrected by Kumagai and Oba's scheme. Charges from −1 to +3 were tried. A learned potential relaxed over 100 starts in a cell, in its voids and its bonds, and at each charge r²SCAN relaxed the lowest few and some others. In cell 2 r²SCAN also started from low sites found there for Cu. The guest replaces no atom, so a slow reaction with the film could end lower. A charge has values only if r²SCAN leaves no loose electron, hole or spin in the film in at least half of the cells, though the film's own bonds may take up or give a pair of electrons. A level under 0 or over the gap lies in a band. Two of the film's atoms count as bonded up to 0.33 Å over their covalent radii's sum, unless both are Si, Ge, B or P and they share two or more N, O or C neighbours. A bond is listed as broken or made only if their distance also changes by over 0.5 Å, and a metal's contacts with metals, Si or Ge aren't listed.", "references'_moments_μB": {"the_free_atom": 2.0, "an_atom_of_its_crystal": {"r²SCAN": 0.7, "r²SCAN+rVV10": 0.7, "PBEsol": 0.6}}, "methods_agree_on": {"the_sign_from_its_crystal": true, "the_sign_from_the_free_atom": true}, "doubts": ["Some of these results are doubtful; see the notes after them."], "notes_on_the_results": {"doubts": ["At charge +2 in cell 2, in r²SCAN, r²SCAN+rVV10, PBEsol, HSE06 and DD-PBE0, an electron lies in the film, away from the guest.", "At charge +2 in cell 2, the state in r²SCAN, r²SCAN+rVV10, PBEsol, HSE06 and DD-PBE0 has a moment of about 0 μB, but the structure was found with 2.", "At charge +2 in cell 2, the program questions the state or energy in HSE06 and DD-PBE0 (gap_may_close).", "At charge +2, the cells' sites rank quite differently in PBEsol, HSE06 and DD-PBE0 than in r²SCAN, so the mean there is probably too high, and its levels unsure.", "At charge +3 in cell 1, in PBEsol, a hole lies in the film, or in a new bond between its anions.", "At charge +3 in cell 1, in r²SCAN, r²SCAN+rVV10, HSE06 and DD-PBE0, much of the spin lies in the film, away from the guest.", "At charge +3, the cells' sites rank quite differently in PBEsol than in r²SCAN, so the mean there is probably too high, and its levels unsure."]}, "run_times": ["the guest's starting places, by geometry alone, 2 runs: 6 to 8 s each on 4 vCPUs (AMD EPYC 9755).", "relaxations with a learned potential, and not DFT, 20 runs (106 atoms): 4 to 18 s each on one shared H100.", "relaxations at each charge, in r²SCAN at the searches' cutoff, in our DFT code, 2 runs (106 atoms): 104 to 172 s each on one H100.", "single points in r²SCAN, then r²SCAN+rVV10, then PBEsol, with the search for lower states, in our DFT code, 6 runs (105 to 106 atoms): 123 to 268 s each on 8 vCPUs (AMD EPYC, AMD EPYC 9755).", "single points in HSE06, then DD-PBE0, with the search for lower states, in our DFT code, 2 runs (105 atoms): 32 to 37 s each on one H200.", "relaxations of the film with the guest taken out, in r²SCAN at the searches' cutoff, in our DFT code, 4 runs (105 atoms): 195 to 627 s each on 4 vCPUs (AMD EPYC 9755).", "single points in HSE06, then DD-PBE0, with the search for lower states, in our DFT code, 4 runs (106 atoms): 35 to 50 s each on one H100.", "relaxations at each charge, in r²SCAN at the searches' cutoff, in our DFT code, 2 runs (106 atoms): 381 to 486 s each on 4 vCPUs (AMD EPYC).", "single points in r²SCAN, with the search for lower states, in our DFT code, 3 runs (105 atoms): 44 to 119 s each on 8 vCPUs (AMD EPYC 9755).", "the free atom in r²SCAN, in our DFT code (1 atoms): 366 s on 8 vCPUs (AMD EPYC).", "the free atom in r²SCAN+rVV10, in our DFT code (1 atoms): 402 s on 8 vCPUs (AMD EPYC).", "the free atom in PBEsol, in our DFT code (1 atoms): 344 s on 8 vCPUs (AMD EPYC).", "the free atom in HSE06, in our DFT code (1 atoms): 171 s on 8 vCPUs (AMD EPYC).", "the free atom in DD-PBE0, in our DFT code (1 atoms): 224 s on 8 vCPUs (AMD EPYC).", "the guest's own crystal, relaxed in r²SCAN, in our DFT code (1 atoms): 9 s on 8 vCPUs (AMD EPYC).", "the guest's own crystal, relaxed in r²SCAN+rVV10, in our DFT code (1 atoms): 8 s on 8 vCPUs (AMD EPYC).", "the guest's own crystal, relaxed in PBEsol, in our DFT code (1 atoms): 8 s on 8 vCPUs (AMD EPYC)."]}